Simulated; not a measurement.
{"formula": "HfRhBi", "space_group": "F-43m", "property": "piezoelectric response", "method": {"name": "r²SCAN, from the Berry phases and stresses of strained cells, the Born charges and the vibrations at Γ, at 0 K", "program": "dft", "known_error": "In our tests of r²SCAN on three crystals like wurtzite, d₃₃ was 2 to 20% from the measured one, and a soft crystal's coefficients, or those whose electrons' and atoms' parts largely cancel, can be much further off."}, "notes": ["The coefficients are the independent ones of one domain, in Voigt's notation, with x along a and y in the plane of a and b. e is for a held strain, and d for a free crystal. Both change sign in the inverted crystal.", "The remaining notes are on the crystal's structure and ground state.", "The ground state's two gaps alone don't show whether spin–orbit coupling has inverted the bands.", "Without spin–orbit coupling, the gap in r²SCAN of a compound of Pb, Bi or Po can be far wider than the real one, as it is in PbTe and Bi₂Te₃."], "caution": "Some of these results are doubtful; see the notes after them.", "structure": {"cell": {"a": 6.379}, "sites": [["Hf", "4a", 0, 0, 0], ["Rh", "4c", 0.25, 0.25, 0.25], ["Bi", "4b", 0.5, 0.5, 0.5]], "relaxed_in": "r²SCAN", "starting_structure": "a calculated one, made by putting other elements into a structure from the Materials Project or the Crystallography Open Database and relaxing it with the learned potential PET-OMat"}, "values": {"largest_longitudinal_e_C_per_m2": 0.44, "largest_longitudinal_d_pC_per_N": 3.9, "largest_shear_d_pC_per_N": 6.7, "size_of_hydrostatic_d_pC_per_N": 0.0, "largest_longitudinal_g_mV_m_per_N": 17.5, "largest_thickness_coupling_k2_percent": 0.4, "largest_shear_thickness_coupling_k2_percent": 1.2, "largest_clamped_film_e31f_C_per_m2": 0.46, "largest_harvesting_figure_GPa": 0.97, "e_C_per_m2": {"e14": -0.38}, "d_pC_per_N": {"d14": -6.7}, "elastic_constants_GPa": {"C11": 216, "C12": 101, "C44": 56.4}}, "ground_state": {"method": "r²SCAN", "program": "dft", "energy_above_hull_meV_per_atom": 0, "magnetic_order": "none"}, "notes_on_the_results": {"notes": ["The longitudinal e is largest in size along [111], at −0.44 C/m². Of that, +0.10 comes from the electrons with the atoms held, and −0.54 from the atoms' shifts, to which the vibration at 185 cm⁻¹ (79% Rh and 13% Bi, by kinetic energy) gives −0.84.", "A plate's most nearly longitudinal thickness vibration has a coupling k² of up to 0.4%, with the plate's normal along [111]. Along it, the static permittivity with the cell held is 24.8, and the stiffness against stretching is 214 GPa. A shear thickness vibration's k² is up to 1.2%, with the normal along [110]. Its motion is along (x, y, z) = (0.00, 0.00, 1.00), with an e of 0.38 C/m² in size and a stiffness at zero field of 56.4 GPa. The static permittivity along that normal is 24.8.", "In a film that its substrate holds in the plane, the transverse coefficient e₃₁,f, which is the charge on its faces for a stretch in the plane, is up to 0.46 C/m² in size, with the film's normal along (x, y, z) = (0.46, 0.46, 0.76). With that normal, e₃₁,f is +0.46 C/m² for a stretch along (x, y, z) = (0.71, −0.71, 0.00), against +0.25 for one across that. Of the +0.46, −0.11 comes from the electrons with the atoms held, and +0.57 from the atoms' shifts, to which the vibration at 185 cm⁻¹ (79% Rh and 13% Bi, by kinetic energy) gives +0.89. The harvesting figure e₃₁,f²/ε is up to 0.97 GPa, with the normal along (x, y, z) = (0.46, 0.46, 0.76), where the film's relative permittivity is 24.9.", "In size, the largest longitudinal d is 3.9 pC/N, along [111]. The largest voltage coefficient g of a plate with electrodes on its faces, which is d over the free crystal's permittivity, both along its normal, is 17.5 mV m/N, along [111]. The largest shear coefficient of any cut is 6.7 pC/N in size, with the field along [001], and the shear in the plane normal to the field. The crystal isn't polar, so an equal pressure on all sides gives no polarisation.", "Spin–orbit coupling may invert the bands, and these values, which leave it out, could then be far off."]}, "run_times": {"this_property": ["r²SCAN DFPT Γ-point phonons, permittivity and Born charges with their ground state (3 atoms, 8×8×8 k-mesh, 12×12×12 k-mesh for the density and further k-points of its own for the field's response): 44 s on 4 vCPUs (AMD EPYC).", "r²SCAN single point with Berry-phase polarisation, 3 runs (3 atoms, 10×10×10 k-mesh): 7 to 16 s each on 4 vCPUs (AMD EPYC), summing to 38 s.", "Together these used 5.5 vCPU-minutes."]}}